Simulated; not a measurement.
{"formula": "Th2Mn2Ge2C", "space_group": "C2/m", "property": "orbital make-up of the electronic states", "method": {"name": "r²SCAN, with Löwdin's projections of the states", "program": "our DFT code", "known_error": "In our tests on 61 crystals, our DFT code and VASP agreed within 0.05 eV on a centre and 1 point on a share nine times in ten, but another choice of orbitals often changes a share by 10 to 60% of itself, and typically moves a centre by 0.1 eV, or by 0.3 for an early metal's d and 0.7 for a metal's p."}, "notes": ["Our DFT code projects the states on free atoms' orbitals, made orthogonal by Löwdin's method, and our own script averages over energy, so counts and shares are approximate.", "A shell's centre is the mean energy of the middle 80% of its filled states, over all its element's atoms, and its marks are the means around their 10% and 90% points. Its count includes its share of the bonds, so a formally empty shell has one too.", "Energies are from the Fermi level, and states are counted down to −12 eV, or −17 for Th 6d, Ge 4s, Ge 4p and C 2p. A shell may have gaps between its marks, so its centre is a mean and needn't be a level. Weight in a distant band can pull a mark far out, and the centre too.", "Densities of states are of both spins, and are converged to about 5%, except beside narrow peaks and in dips. Those at the Fermi level are averaged over about 0.1 eV, so beside a steep edge they take in its tail.", "The rest of the states lies in shells that aren't named, such as most elements' outer s, or in no orbital, as between the atoms. Most metals' empty p shells aren't projected on, so their neighbours' counts and shares take in part of that weight.", "The d shell of Th is wide enough to take in part of the neighbours' states, so its weight in the filled states and at the Fermi level can be too high.", "The f shell of Th is empty in the free atom, so its count is mixed in from other states, and its weight in the filled states and at the Fermi level depends much on the projection.", "These states are calculated without spin–orbit coupling, which would split Th 5f and Th 6d.", "The remaining notes are on the crystal's structure and ground state.", "r²SCAN can give a metal moments that are too large, or that the real one lacks, and can choose the wrong order."], "structure": {"cell": {"a": 12.015, "b": 4.031, "c": 7.169, "beta": 130.14}, "sites": [["Th", "4i", 0.4441, 0, 0.1745], ["Mn", "4i", 0.1949, 0, 0.3134], ["Ge", "4i", 0.1611, 0, 0.6303], ["C", "2a", 0, 0, 0]], "relaxed_in": "r²SCAN", "starting_structure": "a calculated one from the Open Quantum Materials Database"}, "values": {"filled_shells": {"Th 6d": {"electrons_per_atom": 2.7, "centre_eV": null, "lower_mark_eV": null, "upper_mark_eV": -0.6}, "Th 5f": {"electrons_per_atom": 0.5, "centre_eV": -1.91, "lower_mark_eV": -5.6, "upper_mark_eV": -0.3}, "Mn 3d": {"electrons_per_atom": 5.6, "centre_eV": -2.9, "lower_mark_eV": -4.4, "upper_mark_eV": -0.9}, "Ge 4s": {"electrons_per_atom": 1.4, "centre_eV": -8.87, "lower_mark_eV": -9.7, "upper_mark_eV": -5.4}, "Ge 4p": {"electrons_per_atom": 3.1, "centre_eV": -2.75, "lower_mark_eV": -4.8, "upper_mark_eV": -0.9}, "C 2p": {"electrons_per_atom": 3.3, "centre_eV": -3.26, "lower_mark_eV": -4.8, "upper_mark_eV": -1.3}}, "states_at_the_fermi_level_per_eV_per_atom": 0.37, "mean_states_per_eV_per_atom_in_ranges_from_the_fermi_level": {"−1.5 to 0 eV": 0.57, "−0.3 to 0 eV": 0.42, "0 to 0.3 eV": 0.45, "0 to 1.5 eV": 0.73}, "shares_at_the_fermi_level_percent": {"Th 6d": 34, "Mn 3d": 33, "Th 5f": 12, "Ge 4p": 11, "C 2p": 4, "Ge 4s": 1, "the rest": 6}, "states_at_the_fermi_level_per_eV_per_atom_of_its_element": {"Th 6d": 0.45, "Th 5f": 0.15, "Mn 3d": 0.43, "Ge 4s": 0.012, "Ge 4p": 0.15, "C 2p": 0.094}}, "ground_state": {"method": "r²SCAN", "program": "our DFT code", "energy_above_hull_meV_per_atom": 17, "magnetic_order": "antiferromagnetic"}, "notes_on_the_results": {"notes": ["Part of Th 6d lies far down, among the s bands, which pull its lower mark down to −8.5 eV, and can pull its centre too, which comes out at −2.95 eV, so neither is given as a value.", "Within 1.5 eV of the Fermi level the density of states, per eV and atom and averaged over about 0.1 eV, is highest (1.20) at the upper end of that range. Within 1.5 eV of the Fermi level it is lowest (0.37) at the Fermi level."]}, "run_times": {"this_property": ["Our DFT code, r²SCAN single point with density of states (14 atoms, 243 k-points, 1,734-point k-mesh for the density of states, spin-polarised): 4.4 min on 16 vCPUs (Intel Xeon)."]}}